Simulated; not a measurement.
{"formula": "C6H6Br2Cl2CuN4", "space_group": "C2/c", "property": "magnetic ground state among collinear orders", "method": {"name": "r²SCAN+rVV10", "program": "dft", "known_error": "On insulators without a U in our tests, it told rightly whether a magnet has a net moment or is an antiferromagnet in 124 of 135, missed measured ordered moments by 0.4 μB on average, and gave an order to 9 of 22 that really have none. Its competing phases and elements may have used any of our builds. Put on one zero, their energies agreed within 0.13 meV per atom in nine of ten, but about one magnetic run in fifty ended in another state."}, "notes": ["The moments are spins alone, and a site's is that within a sphere whose radius is about 0.4 of its atom's shortest bond.", "A label such as N2 counts that element's sites, in the structure's order.", "r²SCAN binds monovalent Cu in halides too weakly against divalent Cu and the metal, by 0.3 to 0.5 eV for each Cu atom in our tests against measurement. So it makes the real CuCl, CuBr and CuI unstable, and halides with less Cu too stable.", "Without a U, the gap in r²SCAN+rVV10 of a compound with moments on an open d shell can be several times too narrow."], "caution": "Some of these results are doubtful; see the notes after them.", "values": {"magnetic_order": "antiferromagnetic", "kind_of_order_is_decided_in_this_method": true, "net_moment_μB_per_formula_unit": 0.0, "site_moments_μB": {"Cu": [0.55, -0.55], "N2": [0.04, -0.04], "Br": [0.09, -0.09]}, "list_of_orders": [{"order": "the ground state's order (spins opposed in half of the Cu–Cu pairs at 6.70 Å and half at 7.43 Å)", "energy_meV_per_magnetic_atom": -4.8}, {"order": "spins opposed in all of the Cu–Cu pairs at 6.70 Å and half at 7.43 Å", "energy_meV_per_magnetic_atom": -4.8}, {"order": "spins opposed in none of the Cu–Cu pairs at 6.70 Å and half at 7.43 Å", "energy_meV_per_magnetic_atom": -4.8}, {"order": "spins opposed in all of the Cu–Cu pairs at 6.70 Å and all at 7.43 Å", "energy_meV_per_magnetic_atom": -0.1}, {"order": "parallel spins", "energy_meV_per_magnetic_atom": 0}]}, "structure": {"cell": {"a": 8.092, "b": 12.46, "c": 11.583, "beta": 90.01}, "sites": [["Cu", "4e", 0, 0.1349, 0.25], ["C", "8f", 0.0223, 0.2605, 0.0409], ["C", "8f", 0.1061, 0.1744, 0.5973], ["C", "8f", 0.1135, 0.1157, 0.498], ["N", "8f", 0.0202, 0.2661, 0.5706], ["N", "8f", 0.0328, 0.1708, 0.4115], ["H", "8f", 0.0105, 0.3273, 0.8751], ["H", "8f", 0.1544, 0.1594, 0.6824], ["H", "8f", 0.1711, 0.0392, 0.4827], ["Br", "8f", 0.223, 0.4312, 0.7763], ["Cl", "8f", 0.1228, 0.3598, 0.1116]], "relaxed_in": "r²SCAN+rVV10", "starting_structure": "a measured one from the Crystallography Open Database"}, "ground_state": {"method": "r²SCAN+rVV10", "program": "dft", "energy_above_hull_meV_per_atom": 232}, "notes_on_the_results": {"notes": ["By their coarse meshes of k-points, the list's energies can be several meV off.", "Its volume ends 7% smaller than in the measured structure from which it began. The calculation leaves out thermal and zero-point expansion.", "Spins are opposed in half of the Cu–Cu pairs at 6.70 Å and in half at 7.43 Å. The spins form (111) layers 1.4 to 4.5 Å apart, two up and two down. With its spins parallel, the net moment is 1.00 μB per formula unit, which counts the spin outside the spheres too.", "This is the lowest state found from ten collinear starts. The list's distances and energies, per Cu, are from rougher runs with fewer k-points, on the structure relaxed from parallel spins. With the two compared states relaxed and with the full k-points, this state lies 5.2 meV per Cu below parallel spins. The list leaves out further states, from 0.0 up."]}}